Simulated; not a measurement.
{"formula": "ScRh2Al", "space_group": "Fm-3m", "property": "relaxed structure and formation energy", "method": {"name": "r²SCAN", "program": "dft", "known_error": "On alloys and other crystals with few anions or none in our tests, it missed measured formation enthalpies by 0.05 eV per atom and volumes by 1.5% on average. Its competing phases and elements may have used one too. Put on one zero, their energies agreed within 0.13 meV per atom in nine of ten, but about one magnetic run in fifty ended in another state."}, "notes": ["A learned potential took the relaxation's first steps, and DFT finished it. No distortion of lower symmetry was looked for, except any that an order of spins or orbitals brings, so the crystal may be unstable against one.", "The hull is built from a list of measured and predicted phases of these elements, in the same method. Most of those were relaxed by a learned potential and then loosely by DFT, which in a few left the potential's cell as it was.", "In our tests the cohesive energies of 22 transition metals missed by 0.4 eV per atom on average, and a compound carries its elements' errors in proportion.", "The states at the Fermi level are averaged over about 0.1 eV.", "The formation energy is relative to hcp Sc (ferromagnetic in r²SCAN, unlike the real metal; the moments lower it by about 40 meV per atom), fcc Rh and fcc Al.", "Our list of phases has no other structure of this formula, so none was compared.", "The relaxed crystal is itself among the listed phases, one from the Materials Project."], "values": {"formation_energy_eV_per_atom": -1.161, "energy_above_hull_meV_per_atom": 0, "cohesive_energy_eV_per_atom": 5.79, "band_gap_eV": 0.0, "states_at_fermi_level_per_eV_per_atom": 0.12, "unenhanced_sommerfeld_coefficient_mJ_per_K2_per_mol_of_atoms": 0.27, "density_g_per_cm3": 7.8, "volume_Å3_per_atom": 14.78, "magnetic_order": "none", "dimensions_of_bonding": 3, "is_polar": false, "nearest_neighbours_Å": {"Rh–Al": 2.68, "Sc–Rh": 2.68}, "neighbours": {"Sc": "8 Rh at 2.68 Å and 6 Al at 3.09 Å", "Rh": "4 Sc at 2.68 Å, 4 Al at 2.68 Å and 6 Rh at 3.09 Å", "Al": "8 Rh at 2.68 Å and 6 Sc at 3.09 Å"}, "lowest_mixture_of_other_formulas": [{"formula": "ScRh3Al2", "space_group": "P-3m1", "share_of_atoms": 0.75, "formation_energy_eV_per_atom": -1.157, "structure_is_from": "Alexandria"}, {"formula": "ScRh", "space_group": "Pm-3m", "share_of_atoms": 0.25, "formation_energy_eV_per_atom": -1.075, "structure_is_from": "the Materials Project"}], "energy_above_that_mixture_meV_per_atom": -24}, "structure": {"cell": {"a": 6.184}, "sites": [["Sc", "4a", 0, 0, 0], ["Rh", "8c", 0.25, 0.25, 0.25], ["Al", "4b", 0.5, 0.5, 0.5]], "relaxed_in": "r²SCAN", "before_relaxation": {"source": "a calculated one from the Open Quantum Materials Database", "space_group": "Fm-3m", "cell": {"a": 6.228}, "sites": [["Sc", "4a", 0, 0, 0], ["Rh", "8c", 0.25, 0.25, 0.25], ["Al", "4b", 0.5, 0.5, 0.5]]}}, "notes_on_the_results": {"notes": ["No lower state came from starting with parallel spins.", "Its electrons could fill whole bands, but these overlap the next by at least 0.90 eV."]}, "run_times": {"relaxation_and_ground_state": ["The learned potential PET-MAD, first guess at the structure, which DFT may not use (4 atoms): 10 s on 4 vCPUs (Intel Xeon).", "r²SCAN single point, 4 runs (4 atoms): from 4 s (8×8×8 k-mesh, light settings) to 7 s (6×6×6 k-mesh, spin-polarised) on 4 vCPUs (AMD EPYC), summing to 22 s.", "r²SCAN relaxation, 2 runs (4 atoms): 7 s (9×9×9 k-mesh, 4 steps) and 13 s (15×15×15 k-mesh, 5 steps) on 4 vCPUs (AMD EPYC).", "r²SCAN single point with band energies (4 atoms, 9×9×9 k-mesh, bands at 132 k-points): 6 s on 4 vCPUs (AMD EPYC).", "Together these used 3.9 vCPU-minutes."]}}